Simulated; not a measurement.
{"formula": "Sr2Ni5Ge4", "space_group": "C2/m", "property": "relaxed structure and formation energy", "method": {"name": "r²SCAN", "program": "dft", "known_error": "On alloys and other crystals with few anions or none in our tests, it missed measured formation enthalpies by 0.05 eV per atom and volumes by 1.5% on average. Its competing phases and elements may have used any of our builds. Put on one zero, their energies agreed within 0.13 meV per atom in nine of ten, but about one magnetic run in fifty ended in another state."}, "notes": ["The hull is built from a list of measured and predicted phases of these elements, in the same method. Most of those were relaxed by a learned potential and then loosely by DFT, which in a few left the potential's cell as it was.", "In our tests the cohesive energies of 22 transition metals missed by 0.4 eV per atom on average, and a compound carries its elements' errors in proportion.", "The states at the Fermi level are averaged over about 0.1 eV.", "A label such as Ni1 counts that element's sites, in the structure's order.", "The formation energy is relative to fcc Sr (ferromagnetic in r²SCAN, unlike the real metal; the moments lower that metal by about 8 meV per Sr atom), ferromagnetic fcc Ni and diamond Ge.", "Our list of phases has no other structure of this formula, so none was compared."], "values": {"formation_energy_eV_per_atom": -0.481, "energy_above_hull_meV_per_atom": 6, "cohesive_energy_eV_per_atom": 4.33, "band_gap_eV": 0.0, "states_at_fermi_level_per_eV_per_atom": 0.5, "unenhanced_sommerfeld_coefficient_mJ_per_K2_per_mol_of_atoms": 1.17, "density_g_per_cm3": 6.51, "volume_Å3_per_atom": 17.61, "magnetic_order": "none", "dimensions_of_bonding": 3, "is_polar": false, "nearest_neighbours_Å": {"Ni–Ge": 2.28, "Ni–Ni": 2.42, "Sr–Ge": 3.19}, "neighbours": {"Sr": "7 Ge at 3.19 to 3.42 Å and 8 Ni at 3.25 to 3.63 Å [1 more Ge at 3.98 Å]", "Ni1": "6 Ni (2 at 2.42 and 4 at 2.64 Å) and 6 Ge (4 at 2.52 and 2 at 2.86 Å)", "Ni2": "4 Ge (1 at 2.29, 1 at 2.37 and 2 at 2.43 Å), 5 Ni (1 at 2.42, 2 at 2.83 and 2 at 2.85 Å) and 2 Sr at 3.25 Å", "Ni3": "4 Ge (2 at 2.28, 1 at 2.32 and 1 at 2.35 Å), 4 Ni (2 at 2.64 and 2 at 2.85 Å) and 4 Sr (1 at 3.47, 1 at 3.55 and 2 at 3.63 Å) [1 more Ni at 3.47 Å]", "Ge1": "4 Ni (2 at 2.28, 1 at 2.37 and 1 at 2.86 Å) and 5 Sr (2 at 3.26, 1 at 3.31 and 2 at 3.42 Å)", "Ge2": "7 Ni at 2.29 to 2.52 Å, 1 Ge at 3.12 Å and 2 Sr at 3.19 Å"}, "shortest_distances_of_other_pairs_Å": {"Sr–Sr": 3.97}, "lowest_mixture_of_other_formulas": [{"formula": "SrNi2Ge2", "space_group": "I4/mmm", "share_of_atoms": 0.455, "formation_energy_eV_per_atom": -0.521, "structure_is_from": "the Materials Project"}, {"formula": "SrNi5Ge3", "space_group": "Cmcm", "share_of_atoms": 0.409, "formation_energy_eV_per_atom": -0.428, "structure_is_from": "Alexandria"}, {"formula": "SrNiGe", "space_group": "Pnma", "share_of_atoms": 0.136, "formation_energy_eV_per_atom": -0.551, "structure_is_from": "the Materials Project"}], "energy_above_that_mixture_meV_per_atom": 6}, "structure": {"cell": {"a": 12.177, "b": 3.97, "c": 9.091, "beta": 118.16}, "sites": [["Sr", "4i", 0.3121, 0, 0.3501], ["Ni", "2a", 0, 0, 0], ["Ni", "4i", 0.1598, 0, 0.9129], ["Ni", "4i", 0.47, 0, 0.7933], ["Ge", "4i", 0.0343, 0, 0.3334], ["Ge", "4i", 0.3576, 0, 0.9445]], "relaxed_in": "r²SCAN", "before_relaxation": {"source": "a guess, made by putting other elements into another crystal's structure, and relaxing or resizing it with learned potentials", "space_group": "C2/m", "cell": {"a": 12.163, "b": 3.931, "c": 9.264, "beta": 118.54}, "sites": [["Sr", "4i", 0.3127, 0, 0.3496], ["Ni", "2a", 0, 0, 0], ["Ni", "4i", 0.1603, 0, 0.9144], ["Ni", "4i", 0.4694, 0, 0.7933], ["Ge", "4i", 0.0322, 0, 0.3323], ["Ge", "4i", 0.3583, 0, 0.9443]]}}, "notes_on_the_results": {"notes": ["DFT reaches this structure both by itself and after a learned potential has taken the relaxation's first steps. No distortion of lower symmetry was looked for, except any that an order of spins or orbitals brings, so the crystal may be unstable against one.", "The relaxed crystal is itself among the listed phases, one built by analogy with a form of Ba₂Ni₅Ge₄.", "No lower state came from starting with parallel or opposed spins."]}, "run_times": {"relaxation_and_ground_state": ["The learned potential PET-OMat, first guess at the structure, which DFT may not use (11 atoms): 9 s on 4 vCPUs (AMD EPYC).", "r²SCAN single point, 4 runs (11 atoms): from 15 s (200 k-points, light settings) to 20 s (54 k-points, spin-polarised) on 4 vCPUs (AMD EPYC), summing to 72 s.", "r²SCAN single point, 9 runs: from 10 s (11 atoms, 200 k-points, spin-polarised, light settings) to 30 s (22 atoms, 96 k-points, spin-polarised, light settings) on 16 vCPUs, summing to 2.9 min.", "r²SCAN relaxation, 2 runs (11 atoms): 14 s (108 k-points, 4 steps) and 20 s (240 k-points, 7 steps) on 16 vCPUs (AMD EPYC).", "r²SCAN single point with band energies (11 atoms, 240 k-points, bands at 314 k-points): 25 s on 16 vCPUs (AMD EPYC).", "Together these used 68 vCPU-minutes."]}}